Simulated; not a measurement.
{"formula": "Cs6Au3ICl2", "space_group": "C2/m", "property": "relaxed structure and formation energy", "method": {"name": "r²SCAN+rVV10", "program": "our DFT code"}, "notes": ["A learned potential took the relaxation's first steps, and DFT finished it. No distortion of lower symmetry was looked for, except any that an order of spins or orbitals brings, so the crystal may be unstable against one.", "The values with spin–orbit coupling rest on a further run, with no atom moved. All the others leave it out. In our tests on six compounds, our DFT code and VASP differed by 0.01 eV per atom on average in the coupling's effect on the formation energy.", "The hull is built from a list of measured and predicted phases of these elements, in the same method. Most of those were relaxed by a learned potential and then loosely by DFT, which in a few left the potential's cell as it was.", "In our tests the cohesive energies of 22 transition metals missed by 0.4 eV per atom on average, and a compound carries its elements' errors in proportion.", "A label such as Cs1 counts that element's sites, in the structure's order.", "The formation energy is relative to bcc Cs, fcc Au, solid I₂ and Cl₂ molecules.", "Our list of phases has no other structure of this formula, so none was compared.", "In our tests on compounds of Rh, Ir, Pd, Pt or Au with oxygen or a halogen, the gap in r²SCAN+rVV10 was typically 30 to 50% narrower than HSE06's, which may itself be too wide."], "structure": {"cell": {"a": 22.117, "b": 5.05, "c": 10.178, "beta": 103.91}, "sites": [["Cs", "4i", 0.1687, 0, 0.0763], ["Cs", "4i", 0.1738, 0, 0.5964], ["Cs", "4i", 0.4928, 0, 0.231], ["Au", "2a", 0, 0, 0], ["Au", "4i", 0.3389, 0, 0.6706], ["I", "2c", 0, 0, 0.5], ["Cl", "4i", 0.3301, 0, 0.163]], "relaxed_in": "r²SCAN+rVV10", "before_relaxation": {"source": "a calculated one from the Alexandria database", "space_group": "C2/m", "cell": {"a": 22.776, "b": 5.201, "c": 10.517, "beta": 103.59}, "sites": [["Cs", "4i", 0.1699, 0, 0.074], ["Cs", "4i", 0.1717, 0, 0.5969], ["Cs", "4i", 0.4941, 0, 0.235], ["Au", "2a", 0, 0, 0], ["Au", "4i", 0.3358, 0, 0.6706], ["I", "2c", 0, 0, 0.5], ["Cl", "4i", 0.3304, 0, 0.1629]]}}, "values": {"formation_energy_eV_per_atom": -1.155, "energy_above_hull_meV_per_atom": 87, "cohesive_energy_eV_per_atom": 2.84, "band_gap_eV": 3.18, "gap_is_direct": false, "least_direct_gap_eV": 3.24, "density_g_per_cm3": 4.77, "volume_Å3_per_atom": 45.98, "magnetic_order": "none", "formation_energy_with_spin_orbit_eV_per_atom": -1.12, "band_gap_with_spin_orbit_eV": 3.14, "least_direct_gap_with_spin_orbit_eV": 3.16, "dimensions_of_bonding": 3, "is_polar": false, "nearest_neighbours_Å": {"Cs–Cl": 3.46, "Cs–Au": 3.48, "Cs–I": 3.7}, "neighbours": {"Cs1": "3 Cl (1 at 3.46 and 2 at 3.51 Å) and 3 Au (1 at 3.62 and 2 at 3.64 Å)", "Cs2": "2 Cl at 3.53 Å, 3 Au (1 at 3.55 and 2 at 3.67 Å) and 1 I at 3.73 Å", "Cs3": "3 Au (2 at 3.48 and 1 at 3.61 Å), 1 Cl at 3.50 Å and 2 I at 3.70 Å", "Au1": "6 Cs (4 at 3.48 and 2 at 3.62 Å) [octahedron, angles 86 to 94°]", "Au2": "6 Cs at 3.55 to 3.67 Å [octahedron, angles 86 to 96°]", "I": "6 Cs (4 at 3.70 and 2 at 3.73 Å) [ICs₆ octahedron, angles 86 to 94°]", "Cl": "6 Cs at 3.46 to 3.53 Å [ClCs₆ octahedron]"}, "lowest_mixture_of_other_formulas": [{"formula": "CsAu", "space_group": "Cmcm", "share_of_atoms": 0.5, "formation_energy_eV_per_atom": -0.321, "structure_is_from": "Alexandria"}, {"formula": "CsCl", "space_group": "Pm-3m", "share_of_atoms": 0.333, "formation_energy_eV_per_atom": -2.341, "structure_is_from": "the Materials Project"}, {"formula": "CsI", "space_group": "Pm-3m", "share_of_atoms": 0.167, "formation_energy_eV_per_atom": -1.802, "structure_is_from": "the Materials Project"}], "energy_above_that_mixture_meV_per_atom": 87}, "notes_on_the_results": {"notes": ["The CsAu in the mixture lies 4 meV per atom below a measured form, which is in space group Pm-3m (COD 1517937).", "No moments survive from a start with parallel spins.", "The band gap is indirect, from a point near k = (0, 0.42, 0.5) to the zone-boundary point k = (1, 0, −0.5). The least direct gap lies at the zone-boundary point k = (1, 0, −0.5). Here k is in the reciprocal axes of the conventional cell."], "on_the_method": {"known_error": "On compounds with a large volume per atom in our tests, it missed measured formation enthalpies by 0.06 eV per atom and volumes by 1.7% on average. Its competing phases and elements may have used any of our builds. Put on one zero, their energies agreed within 0.13 meV per atom in nine of ten, but about one magnetic run in fifty ended in another state."}}, "run_times": {"relaxation_and_ground_state": ["The learned potential PET-MAD, first guess at the structure, which DFT may not use (12 atoms): 28 s on 4 vCPUs (Intel Xeon).", "Our DFT code, r²SCAN+rVV10 single point (12 atoms, 25 k-points, spin-polarised): 5 s on 16 vCPUs (AMD EPYC).", "Our DFT code, r²SCAN+rVV10 single point (12 atoms, 15 k-points): 16 s on 4 vCPUs (Intel Xeon).", "Our DFT code, r²SCAN+rVV10 relaxation, 2 runs (12 atoms): 7 s (25 k-points, 6 steps) and 7 s (80 k-points, 2 steps) on 16 vCPUs (AMD EPYC).", "Our DFT code, r²SCAN+rVV10 single point with band energies, 2 runs (12 atoms, 25 k-points): 16 s (bands at 51 k-points) and 19 s (bands at 34 k-points) on 16 vCPUs (Intel Xeon).", "Our DFT code, r²SCAN+rVV10+SOC single point with band energies (12 atoms, 15 k-points, bands at 10 k-points): 31 s on 16 vCPUs (Intel Xeon).", "Together these used 26 vCPU-minutes."]}}